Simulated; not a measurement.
{"formula": "RbTlAgCl6", "space_group": "C2", "property": "electric field gradients and quadrupole couplings", "method": {"name": "r²SCAN+rVV10", "program": "dft", "known_error": "In our tests on 74 crystals, none a known magnet or with a U, 83 quadrupole couplings lay typically 10% from the measured ones, but small ones can be far off, and in four salts with nearly degenerate d orbitals Fe's Mössbauer splittings were mostly 1.6 to 3 times too large."}, "notes": ["The gradients are for atoms at rest. Vzz is the tensor's principal value of largest size. A coupling is the size of eQVzz/h, for the isotope's tabulated quadrupole moment Q (Stone, IAEA, INDC(NDS)-0833, 2021). A site's number counts its element's sites in the structure's order.", "Spin–orbit coupling is left out, which can move the gradients at and beside Tl. In our tests it moved some heavy elements' by next to nothing, and Bi's in Bi₂Se₃ by over half.", "We haven't compared a gradient at Tl with measurement, so the known error doesn't cover it.", "The gradients are those of the magnetic state, whose order, uneven filling of the orbitals or slight distortion can give a site a gradient or an asymmetry that the structure's symmetry forbids. Where it makes a site's atoms differ, the largest is given. An NQR line leaves out the hyperfine field of that order, which would split it.", "The remaining notes are on the crystal's structure and ground state.", "Without a U, the gap in r²SCAN+rVV10 of a compound with moments on an open d shell can be several times too narrow.", "r²SCAN+rVV10 can choose the wrong magnetic order, or give one to a crystal that really has none."], "caution": "Some of these results are doubtful; see the notes after them.", "structure": {"cell": {"a": 7.091, "b": 11.096, "c": 7.06, "beta": 95.12}, "sites": [["Rb", "2a", 0, 0, 0], ["Tl", "2b", 0, 0.3389, 0.5], ["Ag", "2b", 0, 0.6866, 0.5], ["Cl", "4c", 0.1228, 0.5247, 0.7138], ["Cl", "4c", 0.1805, 0.2069, 0.7409], ["Cl", "4c", 0.1889, 0.8388, 0.6889]], "relaxed_in": "r²SCAN+rVV10", "starting_structure": "a calculated one from the Alexandria database"}, "values": {"sites": {"Rb": {"Vzz_1e21_V_per_m2": -1.86, "asymmetry": 0.29, "isotope": "87Rb", "quadrupole_coupling_size_MHz": 6.0, "highest_NQR_line_MHz": 3.04}, "Tl": {"Vzz_1e21_V_per_m2": -13.1, "asymmetry": 0.93}, "Ag": {"Vzz_1e21_V_per_m2": -8.56, "asymmetry": 0.05}, "Cl1": {"Vzz_1e21_V_per_m2": -13.4, "asymmetry": 0.58, "isotope": "35Cl", "quadrupole_coupling_size_MHz": 26.4, "highest_NQR_line_MHz": 14.0}, "Cl2": {"Vzz_1e21_V_per_m2": 17.3, "asymmetry": 0.16, "Vzz_axis": "towards a neighbouring Tl", "isotope": "35Cl", "quadrupole_coupling_size_MHz": 34.2, "highest_NQR_line_MHz": 17.2}, "Cl3": {"Vzz_1e21_V_per_m2": -13.8, "asymmetry": 0.63, "Vzz_axis": "at 90° to its shortest bond (to Ag)", "isotope": "35Cl", "quadrupole_coupling_size_MHz": 27.3, "highest_NQR_line_MHz": 14.5}}}, "ground_state": {"method": "r²SCAN+rVV10", "program": "dft", "energy_above_hull_meV_per_atom": 54, "magnetic_order": "antiferromagnetic", "kind_of_order_is_decided_in_this_method": false}, "notes_on_the_results": {"notes": ["By Löwdin's projections, Cl1's p orbital along the axis of Vzz holds 1.96 electrons, and the two across it 1.74 each on average; Cl2's p orbital along the axis of Vzz holds 1.63 electrons, and the two across it 1.93 each on average; Cl3's p orbital along the axis of Vzz holds 1.97 electrons, and the two across it 1.75 each on average. These counts move charge from anions to cations, so they compare only between sites with like neighbours, and to about 0.03 electron. In our tests such counts followed large changes of a gradient, but not always those of about 10%.", "Where the asymmetry is near 1, Vzz's sign and axis say little.", "The remaining notes are on the crystal's structure and ground state.", "The magnetic order is undecided, since the lowest states are too close to rank with confidence.", "The gap depends on the order: in r²SCAN+rVV10 and on the same k-points, another state, with a net moment of 1.0 μB per formula unit, has a gap that is 0.09 eV narrower."]}, "run_times": {"this_property": ["r²SCAN+rVV10 single point with electric field gradients (18 atoms, 72 k-points, spin-polarised): 2.5 min on 16 vCPUs (Intel Xeon).", "r²SCAN+rVV10 single point (18 atoms, 72 k-points, spin-polarised): 3.0 min on 16 vCPUs (Intel Xeon).", "Together these used 88 vCPU-minutes."]}}